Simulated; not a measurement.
{"formula": "PbGe2O6", "space_group": "P-31m", "property": "orbital make-up of the electronic states", "method": {"name": "r²SCAN, with Löwdin's projections of the states", "program": "our DFT code", "known_error": "In our tests on 61 crystals, our DFT code and VASP agreed within 0.05 eV on a centre and 1 point on a share nine times in ten, but another choice of orbitals often changes a share by 10 to 60% of itself, and typically moves a centre by 0.1 eV, or by 0.3 for an early metal's d and 0.7 for a metal's p."}, "notes": ["Our DFT code projects the states on free atoms' orbitals, made orthogonal by Löwdin's method, and our own script averages over energy, so counts and shares are approximate.", "A shell's centre is the mean energy of the middle 80% of its filled states, over all its element's atoms, and its marks are the means around their 10% and 90% points. Its count includes its share of the bonds, so a formally empty shell has one too.", "What a shell has below the lowest energy that is counted, as in the 2s bands of N, O and F, is left out, so its count can be short.", "Energies are from the valence-band top, and states are counted down to −12 eV, or −17 for Pb 6s and Ge 4s. A shell may have gaps between its marks, so its centre is a mean and needn't be a level. Weight in a distant band can pull a mark far out, and the centre too.", "The shares of the highest filled and the lowest empty state are means over any states that are degenerate with them. Those within 0.3 eV can differ, since a flatter band nearby can outweigh that state.", "The rest of the states lies in shells that aren't named, such as most elements' outer s, or in no orbital, as between the atoms.", "These states are calculated without spin–orbit coupling, which would split Pb 6p."], "caution": "Some of these results are doubtful; see the notes after them.", "structure": {"cell": {"a": 4.949, "c": 4.579}, "sites": [["Pb", "1a", 0, 0, 0], ["Ge", "2d", "1/3", "2/3", 0.5], ["O", "6k", 0.3644, 0, 0.2757]], "relaxed_in": "r²SCAN", "starting_structure": "a calculated one, made by putting other elements into a structure from the Materials Project or the Crystallography Open Database and relaxing it with the learned potential PET-OMat"}, "values": {"filled_shells": {"Pb 6s": {"electrons_per_atom": 1.0, "centre_eV": -7.25, "lower_mark_eV": -8.4, "upper_mark_eV": -3.8}, "Pb 6p": {"electrons_per_atom": 0.9, "centre_eV": -3.79, "lower_mark_eV": -6.4, "upper_mark_eV": -1.8}, "Ge 4s": {"electrons_per_atom": 0.6, "centre_eV": -7.43, "lower_mark_eV": -8.7, "upper_mark_eV": -5.3}, "Ge 4p": {"electrons_per_atom": 0.9, "centre_eV": -4.23, "lower_mark_eV": -5.6, "upper_mark_eV": -2.4}, "O 2p": {"electrons_per_atom": 4.9, "centre_eV": -2.43, "lower_mark_eV": -6.3, "upper_mark_eV": -0.4}}, "shares_within_0.3_eV_of_the_valence_band_top_percent": {"O 2p": 98, "the rest": 1}, "shares_within_0.3_eV_of_the_conduction_band_bottom_percent": {"Pb 6s": 37, "O 2p": 25, "Ge 4s": 14, "the rest": 22}, "shares_of_the_highest_filled_state_percent": {"O 2p": 99, "the rest": 1}, "shares_of_the_lowest_empty_state_percent": {"Pb 6s": 40, "O 2p": 18, "Ge 4s": 17, "the rest": 25}}, "ground_state": {"method": "r²SCAN", "program": "our DFT code", "energy_above_hull_meV_per_atom": 5, "magnetic_order": "none"}, "notes_on_the_results": {"notes": ["At the conduction-band bottom the band is so light that few k-points lie near it, so the shares within 0.3 eV of it may be off by 10 points.", "The remaining notes are on the crystal's structure and ground state.", "At its size, the gap in r²SCAN is typically 20 to 40% too narrow, by our tests, and can be under half the real one."]}, "run_times": {"this_property": ["Our DFT code, r²SCAN single point with density of states (9 atoms, 7×7×7 k-mesh, 2,028-point k-mesh for the density of states): 9 s on 16 vCPUs (Intel Xeon)."]}}